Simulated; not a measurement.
{"property": "XPS core-level shifts at a defect", "host": "bulk hexagonal BN", "formula": "BN", "space_group": "P6_3/mmc", "defect": "O on a site of N", "symbol": "O_N(+1)", "charge": 1, "series": ["Core-level shifts of the host's atoms around a guest on a site of N in bulk hexagonal BN"], "method": "Every value is calculated by DFT, and not measured, in the plane-wave PAW program VASP 6.6.1. The cell has 168 sites, on the measured lattice (Wyckoff, Crystal Structures, volume 1, 1963), with one mean-value k-point, a cutoff of 410 eV and the PAW files B_GW, N and O. The start is the lowest state of this charge in an earlier search of many sites, shapes and spins, in r²SCAN and HSE06. Its relaxation is in the meta-GGA r²SCAN, as a closed shell. That state's bonds, charges and core levels are used to choose at most three atoms, within 5.5 Å of the defect. On that structure, r²SCAN, the screened hybrid HSE06 and the GGA PBEsol give each one's binding energy as the difference of two total energies (ΔSCF), without and with a whole core hole. Its electron leaves the cell, the valence electrons relax, and the atoms and the other core electrons are held. The hole has no spin, and there is no spin–orbit coupling. Such an energy holds a constant of the PAW file, so only its shift is given, from a reference in the same supercell. Our own code aligns each cell with the perfect one by its far atoms' core levels, and takes out the potential of a charged defect's images, as Kumagai and Oba's point charges (Phys. Rev. B 89, 195205) in the crystal's calculated static permittivity. Bader charges are from critic2, with the smooth valence density summed in the whole density's basins, so they can differ from all-electron ones. The warm-ups start from neutral atoms' density, which in a charged cell draws a harmless warning from VASP's mixer (BRMIX).", "definitions": "A positive shift is to a higher binding energy. It's that between two peaks of one sample, with one Fermi level, in the limit of few defects. A defect that moves the Fermi level also moves all the peaks together, which isn't counted. A charged defect's own potential is counted, with no screening by free carriers or by a nearby defect of the other sign. The initial-state part is from the Kohn–Sham core level in the ground state, and the screening part is the rest, which is negative where the electrons screen the hole better than at the reference. The final state is the one that an SCF with a closed shell reached, and there are no satellites, widths or intensities. Few atoms lie beside a dilute defect, so a shift doesn't show that its peak could be seen. A small v is a vacancy.", "lab_check": "This method missed its lab check, whose mark was a mean miss of 25%. On 36 shifts of a host's atom with one or two known bonds changed, r²SCAN's mean miss was 0.63 eV, or 56% of the measured shifts' mean size (59% in HSE06 and 52% in PBEsol). Of the 34 that were measured at 0.3 eV or more, it gave 33 the right sign and 1 almost no shift, but it gave the smaller shift of Si–H in silicon the wrong sign. All are lines of O, C, Si, Ge or As, so no metal's line was checked, and none was measured at a lone defect in a bulk crystal. They are of the same bond at a surface, at an interface or in a film, where its strain, screening and charge differ. Our shift was too large in 13 of the 14 where our defect was charged (mostly O–H), and too small in 15 of the 22 where it was neutral. On 6 shifts between two forms of a guest, mostly in heavily doped or implanted samples, r²SCAN's mean miss was 2.55 eV (89%), with every sign right. Most of that miss is from two shifts in SiO₂ between forms of opposite charge, which it made about 2.5 times too large.", "known_error": "In our tests in r²SCAN, a cell about twice as large moved 35 shifts at 16 charged defects by a mean 0.02 eV (1.5% of their mean size) and at most 0.08, and 12 shifts at 6 neutral ones by a mean 0.04 eV (6%) and at most 0.15, at a deep defect in silicon. A cutoff of 600 eV with harder PAW files for the light elements moved 20 shifts by a mean 0.01 eV (0.7%). Like atoms' core levels in the perfect cells differ by up to 0.04 eV, and mostly by under 0.01, so a shift of under 0.1 eV means little. Searching 61 defects again, with three times the random moves, found a lower state at 7 of their 183 stable charges (4%).", "notes": ["O's own line isn't given, as this defect is the reference for O's other forms in this crystal.", "In our test on one pair of gas molecules, the frozen core of this PAW file for B made the B 1s shift 7% larger than all-electron ΔSCF's in PySCF."], "lines": [{"line": "B 1s", "atom": "B2", "which": "the B whose bonds the defect changes most, or one of several such, which is on or near a site of its own, 1.5 Å from the nearest part of the defect", "neighbours_in_r²SCAN": "2 N at 1.41 Å and 1 O at 1.49 Å", "Bader_charge_in_r²SCAN_e": 2.25, "against": "the line of B in the perfect crystal", "shift_eV": {"r²SCAN": 2.54, "HSE06": 2.59, "PBEsol": 2.43}, "agreement_between_methods": "The three methods agree on the sign. They span 0.16 eV, or 6% of their mean size.", "parts_in_r²SCAN_eV": {"initial_state": 2.5, "screening": 0.04}, "alignment_and_images_included_in_r²SCAN_eV": 0.68, "reference_sites_in_r²SCAN": [{"neighbours": "3 N at 1.45 Å", "Bader_charge_e": 2.22}]}, {"line": "N 1s", "atom": "N8", "which": "of the N at and around the defect, the one with the largest initial-state shift, which is on or near a site of its own, 2.5 Å from the nearest part of the defect", "neighbours_in_r²SCAN": "3 B at 1.41 to 1.47 Å", "Bader_charge_in_r²SCAN_e": -2.22, "against": "the line of N in the perfect crystal", "shift_eV": {"r²SCAN": 1.39, "HSE06": 1.4, "PBEsol": 1.34}, "agreement_between_methods": "The three methods agree on the sign. They span 0.06 eV, or 4% of their mean size.", "parts_in_r²SCAN_eV": {"initial_state": 1.35, "screening": 0.04}, "alignment_and_images_included_in_r²SCAN_eV": 0.67, "reference_sites_in_r²SCAN": [{"neighbours": "3 B at 1.45 Å", "Bader_charge_e": -2.22}]}], "structure_in_r²SCAN": {"shape": "One O lies on a 3-fold site of N, with 3 B at 1.49 Å.", "largest_force_eV_per_Å": 0.03, "triplet_above_the_closed_shell_at_this_structure_and_k_point_eV": 5.01, "nearest_and_most_shifted_atoms": {"columns": "atom, x, y and z (Å from the defect's middle), Bader charge (e), and initial-state shift (eV; B 1s and N 1s) from its own site in the perfect crystal, or for one of the defect's own atoms from its reference", "rows": ["O1 0.000 0.000 0.000 -1.62 –", "B2 0.000 -1.493 0.000 +2.25 +2.50", "B3 1.293 0.747 0.001 +2.24 +2.49", "B4 -1.294 0.747 -0.001 +2.24 +2.49", "N5 2.491 -0.001 0.000 -2.22 +1.34", "N6 -2.491 -0.001 -0.002 -2.22 +1.34", "N7 1.247 -2.157 0.000 -2.22 +1.35", "N8 -1.247 -2.157 -0.001 -2.22 +1.35", "N9 1.244 2.159 0.000 -2.22 +1.34", "N10 -1.244 2.159 -0.001 -2.22 +1.34", "B11 2.511 -1.449 -0.001 +2.23 +1.17", "B12 -2.511 -1.449 -0.002 +2.23 +1.17", "B13 0.000 2.900 0.000 +2.23 +1.18", "B14 -0.001 -0.034 3.321 +2.22 +0.58", "B15 -0.001 -0.034 -3.330 +2.22 +0.58", "N16 -1.253 0.689 3.305 -2.22 +0.61"]}, "primitive_cell_Å": ["2.5040 0.0000 0.0000", "-1.2520 2.1685 0.0000", "0.0000 0.0000 6.6610"], "supercell_matrix": [[-2, 3, -1], [-2, 3, 1], [5, 3, -1]], "nearest_image_Å": 12.8}, "run_times": ["r²SCAN relaxation in VASP, with core levels and a triplet's single point (168 atoms): 354 s on 16 vCPUs (AMD EPYC).", "r²SCAN relaxation of the perfect cell in VASP, with core levels (168 atoms): 107 s on 16 vCPUs (AMD EPYC).", "r²SCAN single point in VASP, and its Bader charges in critic2, 2 runs (168 atoms): 160 to 213 s each on 16 vCPUs (AMD EPYC).", "r²SCAN single points without a core hole and with each, in VASP, from a semilocal warm-up, 3 runs (168 atoms): 231 to 498 s each on 16 vCPUs (AMD EPYC, Intel Xeon).", "HSE06 single point without a core hole, in VASP, from a semilocal warm-up, 2 runs (168 atoms): 479 to 569 s each on 16 vCPUs (AMD EPYC, Intel Xeon).", "HSE06 single point with a core hole, in VASP, from a semilocal warm-up, 4 runs (168 atoms): 361 to 494 s each on 16 vCPUs (AMD EPYC).", "PBEsol single points without a core hole and with each, in VASP, from a semilocal warm-up, 3 runs (168 atoms): 134 to 149 s each on 16 vCPUs (AMD EPYC).", "PBEsol single point without a core hole, in VASP, from a semilocal warm-up (168 atoms): 57 s on 16 vCPUs (AMD EPYC)."]}